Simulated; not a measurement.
{"series": "Permittivity and gap: a (001) superlattice of anatase TiO₂ and SnO₂, stress-free", "what_changes": "the number of planes of each", "about": "These values are gathered from the members' own records, and the series may have further members that aren't given here. A pair of members is compared in the methods that have both. The methods disagree on it if two put it in opposite orders, each by more than any stated margin, and it's otherwise too close to tell if one is within that margin. Signs are counted likewise. A percentage is null where the mean size is within the margin. Agreement between methods doesn't show that they're right.", "quantities": [{"quantity": "1000 over the mean static permittivity", "methods_and_checks": [{"for": ["TiO₂ alone"], "about": "DFT in VASP at 0 K, in small ordered cells, from structures that the learned potential PET-MAD proposed. Each functional has its own relaxations. A ferroelectric cell's permittivity is that of one frozen domain. So a dopant or strain that makes it more polar can lower it here, and yet raise it at room temperature, by bringing the Curie point nearer. No such permittivity has a check against measurements. Of the checks against measurements that bear on such cells, r²SCAN+rVV10 passed 1 and missed 2, as the members' records say."}, {"for": ["5 and 1", "3 and 1", "2 and 1", "1 and 1", "2 and 2"], "about": "DFT in VASP at 0 K, in small ordered cells, from structures that the learned potential PET-MAD proposed. Each functional has its own relaxations. A ferroelectric cell's permittivity is that of one frozen domain. So a dopant or strain that makes it more polar can lower it here, and yet raise it at room temperature, by bringing the Curie point nearer. No such permittivity has a check against measurements. Of the checks against measurements that bear on such cells, r²SCAN+rVV10 passed 1 and missed 2, as the members' records say. None was of a superlattice."}], "members": [{"member": "TiO₂ alone", "r²SCAN+rVV10": 21.0, "PBEsol": 19.3, "LDA": 22.4}, {"member": "5 and 1", "r²SCAN+rVV10": 21.9, "PBEsol": 19.9, "LDA": 24.3}, {"member": "3 and 1", "r²SCAN+rVV10": 21.9, "PBEsol": 19.6, "LDA": 25.0}, {"member": "2 and 1", "r²SCAN+rVV10": 22.2, "PBEsol": 19.5, "LDA": 26.0}, {"member": "1 and 1", "r²SCAN+rVV10": 20.8, "PBEsol": 19.3, "LDA": 28.4}, {"member": "2 and 2", "r²SCAN+rVV10": 19.7, "PBEsol": 15.5, "LDA": 24.6}], "agreement": {"margin": 0.4, "all methods": {"on_each_member's_sign": {"agree": 6, "disagree": 0}, "on_each_pair's_order": {"agree": 3, "disagree": 4, "too_close_to_tell": 8}}, "PBEsol against r²SCAN+rVV10": {"on_each_member's_sign": {"agree": 6, "disagree": 0}, "on_each_pair's_order": {"agree": 7, "disagree": 0, "too_close_to_tell": 8}, "mean_difference": -2.4, "mean_absolute_difference_as_percent_of_the_mean_size": 11.3, "mean_absolute_difference_in_changes_between_members_as_percent_of_their_mean_size": 100.6}, "LDA against r²SCAN+rVV10": {"on_each_member's_sign": {"agree": 6, "disagree": 0}, "on_each_pair's_order": {"agree": 5, "disagree": 4, "too_close_to_tell": 6}, "mean_difference": 3.87, "mean_absolute_difference_as_percent_of_the_mean_size": 18.2, "mean_absolute_difference_in_changes_between_members_as_percent_of_their_mean_size": 234.7}}}, {"quantity": "the gap, in eV", "methods_and_checks": [{"for": ["TiO₂ alone"], "about": "DFT in VASP at 0 K, in small ordered cells, from structures that the learned potential PET-MAD proposed. Each functional has its own relaxations, but for the hybrids and any G₀W₀, which are on the r²SCAN+rVV10 structures. Of the checks against measurements that bear on such cells, HSE06 passed 1 and missed none, as the members' records say."}, {"for": ["5 and 1", "3 and 1", "2 and 1", "1 and 1", "2 and 2"], "about": "DFT in VASP at 0 K, in small ordered cells, from structures that the learned potential PET-MAD proposed. Each functional has its own relaxations, but for the hybrids and any G₀W₀, which are on the r²SCAN+rVV10 structures. Of the checks against measurements that bear on such cells, HSE06 passed 1 and missed none, as the members' records say. None was of a superlattice."}], "members": [{"member": "TiO₂ alone", "r²SCAN+rVV10": 2.55, "PBEsol": 2.14, "LDA": 2.11, "HSE06": 3.69, "dielectric-dependent hybrid": 3.5, "G₀W₀": 3.91}, {"member": "5 and 1", "r²SCAN+rVV10": 2.47, "PBEsol": 2.07, "LDA": 2.05, "HSE06": 3.62, "dielectric-dependent hybrid": 3.53}, {"member": "3 and 1", "r²SCAN+rVV10": 2.52, "PBEsol": 2.14, "LDA": 2.12, "HSE06": 3.69, "dielectric-dependent hybrid": 3.66}, {"member": "2 and 1", "r²SCAN+rVV10": 2.6, "PBEsol": 2.22, "LDA": 2.21, "HSE06": 3.75, "dielectric-dependent hybrid": 3.79}, {"member": "1 and 1", "r²SCAN+rVV10": 2.77, "PBEsol": 2.41, "LDA": 2.42, "HSE06": 3.99, "dielectric-dependent hybrid": 4.13, "G₀W₀": 4.39}, {"member": "2 and 2", "r²SCAN+rVV10": 2.51, "PBEsol": 2.13, "LDA": 2.11, "HSE06": 3.65, "dielectric-dependent hybrid": 3.84}], "agreement": {"margin": 0.02, "all methods": {"on_each_member's_sign": {"agree": 6, "disagree": 0}, "on_each_pair's_order": {"agree": 10, "disagree": 5}}, "PBEsol against r²SCAN+rVV10": {"on_each_member's_sign": {"agree": 6, "disagree": 0}, "on_each_pair's_order": {"agree": 12, "disagree": 0, "too_close_to_tell": 3}, "mean_difference": -0.385, "mean_absolute_difference_as_percent_of_the_mean_size": 15.0, "mean_absolute_difference_in_changes_between_members_as_percent_of_their_mean_size": 17.2}, "LDA against r²SCAN+rVV10": {"on_each_member's_sign": {"agree": 6, "disagree": 0}, "on_each_pair's_order": {"agree": 12, "disagree": 0, "too_close_to_tell": 3}, "mean_difference": -0.4, "mean_absolute_difference_as_percent_of_the_mean_size": 15.6, "mean_absolute_difference_in_changes_between_members_as_percent_of_their_mean_size": 30.0}, "HSE06 against r²SCAN+rVV10": {"on_each_member's_sign": {"agree": 6, "disagree": 0}, "on_each_pair's_order": {"agree": 13, "disagree": 0, "too_close_to_tell": 2}, "mean_difference": 1.16, "mean_absolute_difference_as_percent_of_the_mean_size": 45.2, "mean_absolute_difference_in_changes_between_members_as_percent_of_their_mean_size": 27.2}, "dielectric-dependent hybrid against r²SCAN+rVV10": {"on_each_member's_sign": {"agree": 6, "disagree": 0}, "on_each_pair's_order": {"agree": 10, "disagree": 4, "too_close_to_tell": 1}, "mean_difference": 1.17, "mean_absolute_difference_as_percent_of_the_mean_size": 45.6, "mean_absolute_difference_in_changes_between_members_as_percent_of_their_mean_size": 161.7}, "G₀W₀ against r²SCAN+rVV10": {"on_each_member's_sign": {"agree": 2, "disagree": 0}, "on_each_pair's_order": {"agree": 1, "disagree": 0}, "mean_difference": 1.49, "mean_absolute_difference_as_percent_of_the_mean_size": 56.0, "mean_absolute_difference_in_changes_between_members_as_percent_of_their_mean_size": 118.2}}}, {"quantity": "1000 over the static permittivity normal to the layers", "methods_and_checks": ["DFT in VASP at 0 K, in small ordered cells, from structures that the learned potential PET-MAD proposed. Each functional has its own relaxations. A ferroelectric cell's permittivity is that of one frozen domain. So a dopant or strain that makes it more polar can lower it here, and yet raise it at room temperature, by bringing the Curie point nearer. No such permittivity has a check against measurements. Of the checks against measurements that bear on such cells, r²SCAN+rVV10 passed 1 and missed 2, as the members' records say. None was of a superlattice."], "members": [{"member": "5 and 1", "r²SCAN+rVV10": 48.7, "PBEsol": 47.0, "LDA": 49.7}, {"member": "3 and 1", "r²SCAN+rVV10": 54.9, "PBEsol": 53.4, "LDA": 56.0}, {"member": "2 and 1", "r²SCAN+rVV10": 61.0, "PBEsol": 59.9, "LDA": 62.4}, {"member": "1 and 1", "r²SCAN+rVV10": 73.7, "PBEsol": 72.8, "LDA": 75.4}, {"member": "2 and 2", "r²SCAN+rVV10": 73.6, "PBEsol": 71.8, "LDA": 74.3}], "agreement": {"margin": 0.7, "all methods": {"on_each_member's_sign": {"agree": 5, "disagree": 0}, "on_each_pair's_order": {"agree": 9, "disagree": 0, "too_close_to_tell": 1}}, "PBEsol against r²SCAN+rVV10": {"on_each_member's_sign": {"agree": 5, "disagree": 0}, "on_each_pair's_order": {"agree": 9, "disagree": 0, "too_close_to_tell": 1}, "mean_difference": -1.4, "mean_absolute_difference_as_percent_of_the_mean_size": 2.2, "mean_absolute_difference_in_changes_between_members_as_percent_of_their_mean_size": 3.5}, "LDA against r²SCAN+rVV10": {"on_each_member's_sign": {"agree": 5, "disagree": 0}, "on_each_pair's_order": {"agree": 9, "disagree": 0, "too_close_to_tell": 1}, "mean_difference": 1.18, "mean_absolute_difference_as_percent_of_the_mean_size": 1.9, "mean_absolute_difference_in_changes_between_members_as_percent_of_their_mean_size": 3.5}}}, {"quantity": "the permittivity between fields of ±1 MV/cm normal to the layers", "methods_and_checks": ["DFT in VASP at 0 K, in small ordered cells, from structures that the learned potential PET-MAD proposed. Each functional has its own relaxations. Of the checks against measurements that bear on such cells, r²SCAN+rVV10 passed none and missed 1, as the members' records say. None was of a superlattice."], "members": [{"member": "5 and 1", "r²SCAN+rVV10": 20.5, "PBEsol": 21.3, "LDA": 20.1}, {"member": "3 and 1", "r²SCAN+rVV10": 18.2, "PBEsol": 18.7, "LDA": 17.9}, {"member": "2 and 1", "r²SCAN+rVV10": 16.4, "PBEsol": 16.7, "LDA": 16.0}, {"member": "1 and 1", "r²SCAN+rVV10": 13.6, "PBEsol": 13.7, "LDA": 13.3}, {"member": "2 and 2", "r²SCAN+rVV10": 13.6, "PBEsol": 13.9, "LDA": 13.5}], "agreement": {"margin": 0.6, "all methods": {"on_each_member's_sign": {"agree": 5, "disagree": 0}, "on_each_pair's_order": {"agree": 9, "disagree": 0, "too_close_to_tell": 1}}, "PBEsol against r²SCAN+rVV10": {"on_each_member's_sign": {"agree": 5, "disagree": 0}, "on_each_pair's_order": {"agree": 9, "disagree": 0, "too_close_to_tell": 1}, "mean_difference": 0.4, "mean_absolute_difference_as_percent_of_the_mean_size": 2.4, "mean_absolute_difference_in_changes_between_members_as_percent_of_their_mean_size": 8.7}, "LDA against r²SCAN+rVV10": {"on_each_member's_sign": {"agree": 5, "disagree": 0}, "on_each_pair's_order": {"agree": 9, "disagree": 0, "too_close_to_tell": 1}, "mean_difference": -0.3, "mean_absolute_difference_as_percent_of_the_mean_size": 1.8, "mean_absolute_difference_in_changes_between_members_as_percent_of_their_mean_size": 3.8}}}]}